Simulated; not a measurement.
{"formula": "CsAuTe", "space_group": "Pmma", "property": "electronic permittivity and Born charges", "method": {"name": "HSE06 perturbation theory, with the ions held, on the structure from r²SCAN+rVV10", "program": "dft", "known_error": "In our tests of HSE06 on 19 crystals without moments, the electronic permittivity was typically 2% from the measured one, and at worst 35% too low."}, "notes": ["Those differ slightly, which adds to the error of any difference between the runs, and can by itself fail a check.", "The indices and the reflectance, at normal incidence, hold well below the gap and above the vibrations, and the polarisability is by Clausius and Mossotti's relation. A single permittivity is a mean over directions, and the single index and the reflectance follow from the mean electronic permittivity. The principal indices are listed lowest first, and the birefringence is their spread.", "Tensors have x along a and y in the plane of a and b, and a Born tensor is that of the atom at its site's listed position, with a row for each direction of the field.", "The structure's stability wasn't tested in HSE06.", "The values leave out spin–orbit coupling.", "The remaining notes are on the crystal's structure and ground state.", "The gap in r²SCAN+rVV10 is typically 20 to 30% too narrow, by our tests.", "With spin–orbit coupling a gap in r²SCAN+rVV10 is usually too narrow, so it needn't be nearer the real one than the gap without."], "caution": "Some of these results are doubtful; see the notes after them.", "values": {"electronic_permittivity": 5.28, "refractive_index": 2.3, "principal_refractive_indices": [1.909, 2.366, 2.569], "birefringence": 0.66, "reflectance_below_the_gap": 0.155, "electronic_polarisability_Å3_per_formula_unit": 16.4, "electronic_permittivity_tensor": [[6.6, 0, 0], [0, 3.65, 0], [0, 0, 5.6]], "born_charges_e": [{"site": "Cs", "mean": 1.29, "tensor": [[1.17, 0, 0], [0, 1.46, 0], [0, 0, 1.25]]}, {"site": "Au", "mean": 0.24, "tensor": [[0.52, 0, -1.29], [0, -0.5, 0], [-0.48, 0, 0.71]]}, {"site": "Te", "mean": -1.54, "tensor": [[-1.69, 0, 0], [0, -0.96, 0], [0, 0, -1.96]]}]}, "structure": {"cell": {"a": 6.051, "b": 5.32, "c": 7.247}, "sites": [["Cs", "2e", 0.25, 0, 0.2882], ["Au", "2b", 0, 0.5, 0], ["Te", "2f", 0.25, 0.5, 0.7054]], "relaxed_in": "r²SCAN+rVV10", "starting_structure": "a measured one from the Crystallography Open Database"}, "ground_state": {"method": "r²SCAN+rVV10", "program": "dft", "energy_above_hull_meV_per_atom": 0, "magnetic_order": "none"}, "notes_on_the_results": {"notes": ["The field's first k-mesh was too coarse, so HSE06's response is from a finer one.", "Where the gap without exact exchange is narrow or closed, as it is here, HSE06's electronic permittivity can be far off.", "The remaining notes are on the crystal's structure and ground state.", "Learned potentials relaxed some other structures of this formula and put them higher, and DFT didn't calculate them, so one may still be lower."]}, "run_times": {"this_property": ["HSE06 single point (6 atoms, 36 k-points): 13 s on 16 vCPUs (AMD EPYC).", "HSE06 DFPT permittivity and Born charges with their ground state (6 atoms, 36 k-points): 16 min on 16 vCPUs (AMD EPYC).", "r²SCAN DFPT permittivity and Born charges with their ground state (6 atoms, 36 k-points): 1.8 min on 4 vCPUs (AMD EPYC).", "r²SCAN DFPT permittivity and Born charges with their ground state (6 atoms, 96 k-points, further k-points of its own for the field's response): 34 s on 16 vCPUs (AMD EPYC).", "HSE06 DFPT permittivity and Born charges with their ground state (6 atoms, 180 k-points, further k-points of its own for the field's response): 4.3 min on 32 vCPUs (AMD EPYC).", "Together these used 6.9 vCPU-hours."]}}